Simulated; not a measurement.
{"formula": "Pt2Ge", "space_group": "Pnma", "property": "Bader charges", "method": {"name": "r²SCAN, with Bader's analysis of the density", "program": "our DFT code", "known_error": "In our tests on over 100 crystals, our DFT code's and VASP's mean charges of an element differed by 0.01 e in the median, and by about 0.3 e at most, in perchlorates, where our DFT code's match a calculation with all the electrons."}, "notes": ["Sites are numbered by element in the order of the structure's list, and are given only where an element's atoms differ by 0.05 e or more.", "A Bader charge is not an oxidation state: in a salt it's usually smaller, and in an alloy it also counts how the atoms share the space.", "Our own script averages the atoms' charges, and gives any maximum of the density on a bond between two like atoms of a non-metal or metalloid to those atoms.", "Electrons between the atoms, as in an electride, count as an atom's unless the density has a maximum there.", "The values leave out spin–orbit coupling."], "structure": {"cell": {"a": 6.64, "b": 3.531, "c": 8.007}, "sites": [["Pt", "4c", 0.0401, 0.25, 0.1458], ["Pt", "4c", 0.115, 0.25, 0.6038], ["Ge", "4c", 0.2466, 0.25, 0.8876]], "relaxed_in": "r²SCAN", "starting_structure": "a calculated one from the Alexandria database"}, "values": {"mean_charges_e": {"Pt": -0.39, "Ge": 0.77}, "charges_of_unlike_sites_e": {"Pt1": -0.32, "Pt2": -0.45}, "mean_basin_volumes_Å3": {"Pt": 17.7, "Ge": 11.5}}, "ground_state": {"method": "r²SCAN", "program": "our DFT code", "energy_above_hull_meV_per_atom": 76, "magnetic_order": "none"}, "notes_on_the_results": {"notes": ["The remaining notes are on the crystal's structure and ground state.", "The crystal lies 76 meV per atom above another structure of this formula, one built by analogy with a form of Pt₂Si, in space group I4/mmm."]}, "run_times": {"this_property": ["Our DFT code, r²SCAN single point with Bader charges (12 atoms, 480 k-points): 23 s on 16 vCPUs (AMD EPYC)."]}}